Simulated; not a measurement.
{"formula": "Ti6IrHg", "space_group": "Pm-3", "property": "Mössbauer parameters", "of": {"nucleus": "193Ir"}, "method": {"name": "r²SCAN", "program": "dft", "known_error": "These runs use the DFT code's usual PAW data, as the ground state did."}, "notes": ["The hyperfine field rests on the calculated magnetic order, leaves out its orbital and dipolar parts, which can be as large, and isn't given as a value. It has hardly been tested at this nucleus, and may be several times off.", "Spin–orbit coupling is left out, which can move the gradients at and beside Ir and Hg. In our tests it moved some heavy elements' by next to nothing, and Bi's in Bi₂Se₃ by over half.", "The gradients are those of the magnetic state, whose order, uneven filling of the orbitals or slight distortion can give a site a gradient or an asymmetry that the structure's symmetry forbids."], "caution": "The crystal's structure or ground state is in some doubt; see the notes after the results.", "values": {"sites": {"Ir": {"isomer_shift_mm_per_s": 1.82, "quadrupole_splitting_mm_per_s": 0.01, "Vzz_1e21_V_per_m2": 0.042, "asymmetry": 0, "Vzz_axis": "along ⟨111⟩", "contact_hyperfine_field_T": null}}}, "structure": {"cell": {"a": 5.083}, "sites": [["Ti", "6f", 0.2384, 0, 0.5], ["Ir", "1a", 0, 0, 0], ["Hg", "1b", 0.5, 0.5, 0.5]], "relaxed_in": "r²SCAN", "starting_structure": "a calculated one from the Open Quantum Materials Database"}, "ground_state": {"method": "r²SCAN", "program": "dft", "energy_above_hull_meV_per_atom": 16, "magnetic_order": "antiferromagnetic", "kind_of_order_is_decided_in_this_method": false}, "notes_on_the_results": {"notes": ["The parameters are for atoms at rest. Velocities are for the γ ray of 73 keV. The splitting has the sign of eQVzz, for the ground level's tabulated quadrupole moment Q of +751 mb (Stone, IAEA, INDC(NDS)-0833, 2021).", "At Ir the calculation gives a contact hyperfine field of zero.", "By Löwdin's projections in the DFT code, Ir's d orbitals hold 7.98 electrons, and dxy + dx²−y² − (dxz + dyz)/2 − dz² is 0.00, with z along the axis of Vzz. These counts move charge from anions to cations, so they compare only between sites with like neighbours, and to about 0.03 electron. A positive imbalance makes Vzz more positive, but uneven p orbitals, which aren't counted, often outweigh it.", "The isomer shift is against Ir metal, from the density at the nucleus by a straight line that is fitted to the measured shifts of 7 sites. So few sites make the known error itself unsure, and five of them are complex ions, which we calculated in salts of our own choice.", "The structure's symmetry would allow no gradient at Ir, but the magnetic order, or a distortion too slight to be shown, breaks that symmetry.", "The remaining notes are on the crystal's structure and ground state.", "The magnetic order is undecided, since the lowest states are too close to rank with confidence. DFT often gives a metal weak moments that the real one lacks, so this one's may not be real."]}, "run_times": {"this_property": ["r²SCAN single point with electric field gradients (16 atoms, 9×9×9 k-mesh, spin-polarised): 2.3 min on 16 vCPUs (Intel Xeon).", "r²SCAN single point with electric field gradients on a coarser k-mesh as a check (16 atoms, 7×7×7 k-mesh, spin-polarised): 2.0 min on 16 vCPUs (Intel Xeon).", "r²SCAN single point (16 atoms, 7×7×7 k-mesh, spin-polarised): 53 s on 16 vCPUs (Intel Xeon).", "Together these used 83 vCPU-minutes."]}}